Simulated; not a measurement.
{"formula": "K2LiTl3I6", "space_group": "C2/m", "property": "Bader charges", "method": {"name": "r²SCAN+rVV10, with Bader's analysis of the density", "program": "our DFT code", "known_error": "In our tests on over 100 crystals, our DFT code's and VASP's mean charges of an element differed by 0.01 e in the median, and by about 0.3 e at most, in perchlorates, where our DFT code's match a calculation with all the electrons."}, "notes": ["A Bader charge is not an oxidation state: in a salt it's usually smaller, and in an alloy it also counts how the atoms share the space.", "Our own script averages the atoms' charges, and gives any maximum of the density on a bond between two like atoms of a non-metal or metalloid to those atoms.", "The values leave out spin–orbit coupling.", "The remaining notes are on the crystal's structure and ground state.", "Without spin–orbit coupling, the gap in r²SCAN+rVV10 of a halide of Tl or Pb is typically about 10% too narrow.", "With spin–orbit coupling a gap in r²SCAN+rVV10 is usually too narrow, so it needn't be nearer the real one than the gap without."], "structure": {"cell": {"a": 8.384, "b": 14.271, "c": 8.413, "beta": 109.17}, "sites": [["K", "4g", 0, 0.3378, 0], ["Li", "2a", 0, 0, 0], ["Tl", "2d", 0, 0.5, 0.5], ["Tl", "4h", 0, 0.1782, 0.5], ["I", "4i", 0.2262, 0, 0.7481], ["I", "8j", 0.2238, 0.1515, 0.2244]], "relaxed_in": "r²SCAN+rVV10", "starting_structure": "a calculated one from the Alexandria database"}, "values": {"mean_charges_e": {"K": 0.82, "Li": 0.92, "Tl": 0.59, "I": -0.72}, "mean_basin_volumes_Å3": {"K": 22.1, "Li": 4.7, "Tl": 34.3, "I": 53.9}}, "ground_state": {"method": "r²SCAN+rVV10", "program": "our DFT code", "energy_above_hull_meV_per_atom": 33, "magnetic_order": "none"}, "run_times": {"this_property": ["Our DFT code, r²SCAN+rVV10 single point with Bader charges (12 atoms, 84 k-points): 14 s on 16 vCPUs (Intel Xeon)."]}}